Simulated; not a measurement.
{"formula": "ZrNbCu2Si4", "space_group": "P4mm", "property": "relaxed structure and formation energy", "method": {"name": "r²SCAN", "program": "dft", "known_error": "On alloys and other crystals with few anions or none in our tests, it missed measured formation enthalpies by 0.05 eV per atom and volumes by 1.5% on average. Its competing phases and elements may have used any of our builds. Put on one zero, their energies agreed within 0.13 meV per atom in nine of ten, but about one magnetic run in fifty ended in another state."}, "notes": ["A learned potential took the relaxation's first steps, and DFT finished it. No distortion of lower symmetry was looked for, except any that an order of spins or orbitals brings, so the crystal may be unstable against one.", "The hull is built from a list of measured and predicted phases of these elements, in the same method. Most of those were relaxed by a learned potential and then loosely by DFT, which in a few left the potential's cell as it was.", "In our tests the cohesive energies of 22 transition metals missed by 0.4 eV per atom on average, and a compound carries its elements' errors in proportion.", "The states at the Fermi level are averaged over about 0.1 eV.", "A label such as Si1 counts that element's sites, in the structure's order.", "Our list of phases has no other structure of this formula, so none was compared."], "values": {"formation_energy_eV_per_atom": -0.494, "energy_above_hull_meV_per_atom": 19, "cohesive_energy_eV_per_atom": 5.32, "band_gap_eV": 0.0, "states_at_fermi_level_per_eV_per_atom": 0.18, "unenhanced_sommerfeld_coefficient_mJ_per_K2_per_mol_of_atoms": 0.42, "density_g_per_cm3": 5.98, "volume_Å3_per_atom": 14.69, "magnetic_order": "none", "dimensions_of_bonding": 3, "is_polar": true, "nearest_neighbours_Å": {"Cu–Si": 2.39, "Si–Si": 2.56, "Nb–Si": 2.68, "Zr–Si": 2.72}, "neighbours": {"Zr": "8 Si (4 at 2.72 and 4 at 2.81 Å) and 4 Cu at 3.05 Å", "Nb": "8 Si (4 at 2.68 and 4 at 2.70 Å) and 4 Cu at 2.97 Å [distorted cuboctahedron]", "Cu": "4 Si at 2.39 Å, 4 Cu at 2.56 Å, 2 Nb at 2.97 Å and 2 Zr at 3.05 Å [cuboctahedron]", "Si1": "4 Cu at 2.39 Å and 4 Nb at 2.68 Å", "Si2": "4 Cu at 2.39 Å and 4 Zr at 2.72 Å", "Si3": "4 Si at 2.56 Å, 2 Nb at 2.70 Å and 2 Zr at 2.81 Å"}, "shortest_distances_of_other_pairs_Å": {"Zr–Zr": 3.62, "Nb–Nb": 3.62}, "lowest_mixture_of_other_formulas": [{"formula": "ZrCu2Si2", "space_group": "I4/mmm", "share_of_atoms": 0.625, "formation_energy_eV_per_atom": -0.5, "structure_is_from": "Alexandria"}, {"formula": "NbSi2", "space_group": "P6_422", "share_of_atoms": 0.375, "formation_energy_eV_per_atom": -0.535, "structure_is_from": "the Materials Project"}], "energy_above_that_mixture_meV_per_atom": 19}, "structure": {"cell": {"a": 3.624, "c": 8.951}, "sites": [["Zr", "1a", 0, 0, 0], ["Nb", "1b", 0.5, 0.5, 0.4623], ["Cu", "2c", 0.5, 0, 0.7258], ["Si", "1a", 0, 0, 0.5509], ["Si", "1b", 0.5, 0.5, 0.8991], ["Si", "2c", 0.5, 0, 0.2392]], "relaxed_in": "r²SCAN", "before_relaxation": {"source": "a calculated one from the Open Quantum Materials Database", "space_group": "P4mm", "cell": {"a": 3.635, "c": 8.974}, "sites": [["Zr", "1a", 0, 0, 0], ["Nb", "1b", 0.5, 0.5, 0.4594], ["Cu", "2c", 0.5, 0, 0.7263], ["Si", "1a", 0, 0, 0.5485], ["Si", "1b", 0.5, 0.5, 0.9037], ["Si", "2c", 0.5, 0, 0.2368]]}}, "notes_on_the_results": {"notes": ["The formation energy is relative to ω-Zr (lower in r²SCAN than its usual form), bcc Nb, fcc Cu and diamond Si.", "No lower state came from starting with parallel or opposed spins."]}, "run_times": {"relaxation_and_ground_state": ["The learned potential PET-MAD, first guess at the structure, which DFT may not use (8 atoms): 11 s on 4 vCPUs (AMD EPYC).", "r²SCAN single point, 9 runs: from 9 s (8 atoms, 256 k-points, light settings) to 25 s (16 atoms, 128 k-points, spin-polarised, light settings) on 4 vCPUs (AMD EPYC), summing to 2.2 min.", "r²SCAN single point (16 atoms, 128 k-points, spin-polarised, light settings): 11 s on 16 vCPUs (AMD EPYC).", "r²SCAN relaxation (8 atoms, 300 k-points, 5 steps): 14 s on 4 vCPUs (AMD EPYC).", "r²SCAN single point with band energies (8 atoms, 384 k-points, bands at 178 k-points): 18 s on 4 vCPUs (AMD EPYC).", "Together these used 15 vCPU-minutes."]}}